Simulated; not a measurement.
{"formula": "Sr2ScAlSe5", "space_group": "Cmc2_1", "property": "Seebeck coefficient against doping and temperature", "of": {"carriers": "holes"}, "method": {"name": "Boltzmann equation at a constant relaxation time, on r²SCAN's bands with spin–orbit coupling and without rVV10", "program": "The DFT code and BoltzTraP2 26.3.1", "known_error": "In our only tests with gaps over 1 eV in r²SCAN, on three oxides and TiCoSb, whose gaps reach 2.2 eV, it fell short of all 14 measured coefficients, typically by a third. Our checks add no k-points between the lines that a note describes, so a value can occasionally be off by several times what they show, above all where many bands cross near an edge, as in a supercell."}, "notes": ["Each mass is that of one parabolic band with as many holes and the same conductivity or Seebeck coefficient.", "The values without an axis are for grains of all orientations side by side.", "While one sign of carrier conducts, the coefficient depends on how the relaxation time changes with energy, and not on its length. The second set of values has scattering in proportion to the density of states, which in doped crystals missed measurements by more, nearly always falling short, and sometimes had the wrong sign.", "The highest power factor is sought among the dopings of 10¹⁷ to 10²¹ per cm³ that give the coefficient the carriers' own sign, and leave the Fermi level within 0.5 eV of the gap.", "Doping only moves the Fermi level in the static crystal's bands, which is crude at 10²¹ per cm³. Phonon drag and polarons are left out, and whether the crystal can be so doped or so heated isn't calculated.", "The remaining notes are on the crystal's structure and ground state.", "The gap in r²SCAN+rVV10 is typically 20 to 30% too narrow, by our tests."], "values": {"net_doping_per_cm3": [1e+18, 1e+19, 1e+20, 1e+21], "seebeck_coefficient_microvolt_per_K": {"300 K": [489, 297, 140, 36], "600 K": [609, 412, 225, 80], "900 K": [676, 478, 285, 121]}, "seebeck_coefficient_with_scattering_by_density_of_states_microvolt_per_K": {"300 K": [406, 214, 65, -8], "600 K": [519, 323, 140, 12], "900 K": [587, 390, 198, 43]}, "seebeck_coefficient_by_axis_microvolt_per_K": {"a": {"300 K": [524, 332, 168, 59], "600 K": [651, 454, 265, 119], "900 K": [726, 528, 334, 168]}, "b": {"300 K": [472, 278, 122, 27], "600 K": [587, 390, 204, 50], "900 K": [644, 446, 252, 72]}, "c": {"300 K": [503, 311, 148, 8], "600 K": [603, 405, 213, 47], "900 K": [654, 456, 261, 88]}}, "conductivity_over_relaxation_time_1e18_per_ohm_m_s": {"300 K": [0.029, 0.29, 2.4, 14], "600 K": [0.021, 0.21, 1.9, 12], "900 K": [0.016, 0.15, 1.5, 11]}, "conductivity_over_relaxation_time_by_axis_1e18_per_ohm_m_s": {"a": {"300 K": [0.019, 0.19, 1.9, 16], "600 K": [0.018, 0.18, 1.8, 16], "900 K": [0.017, 0.17, 1.7, 15]}, "b": {"300 K": [0.051, 0.49, 3.7, 17], "600 K": [0.031, 0.3, 2.7, 14], "900 K": [0.02, 0.2, 1.9, 11]}, "c": {"300 K": [0.018, 0.18, 1.7, 7.3], "600 K": [0.013, 0.13, 1.2, 6.4], "900 K": [0.0094, 0.094, 0.88, 5.3]}}, "undoped_seebeck_coefficient_microvolt_per_K": {"900 K": -406}, "undoped_seebeck_coefficient_with_scattering_by_density_of_states_microvolt_per_K": {"900 K": -657}, "undoped_seebeck_coefficient_by_axis_microvolt_per_K": {"a": {"900 K": -696}, "b": {"900 K": 849}, "c": {"900 K": -540}}, "undoped_conductivity_over_relaxation_time_1e18_per_ohm_m_s": {"900 K": 8.5e-05}, "undoped_conductivity_over_relaxation_time_by_axis_1e18_per_ohm_m_s": {"a": {"900 K": 0.00015}, "b": {"900 K": 4.2e-05}, "c": {"900 K": 6.3e-05}}, "undoped_carriers_of_each_sign_per_cm3": {"900 K": 1700000000000000.0}, "fermi_level_below_the_valence_band_top_eV": {"300 K": [-0.08, -0.02, 0.06, 0.22], "600 K": [-0.23, -0.11, 0.02, 0.2], "900 K": [-0.42, -0.24, -0.06, 0.17]}, "conductivity_mass_in_electron_masses": {"300 K": [0.96, 0.98, 1.2, 2.1], "600 K": [1.4, 1.4, 1.5, 2.3], "900 K": [1.8, 1.8, 1.9, 2.7]}, "seebeck_mass_in_electron_masses": {"300 K": [0.97, 0.99, 1.2, 1.2], "600 K": [1.2, 1.2, 1.3, 1.4], "900 K": [1.4, 1.4, 1.4, 1.5]}, "highest_power_factor_over_relaxation_time_1e10_W_per_m_K2_s": {"300 K": 4.9, "600 K": 11, "900 K": 17}, "doping_at_that_power_factor_per_cm3": {"300 K": 2e+20, "600 K": 3e+20, "900 K": 5e+20}, "seebeck_coefficient_at_that_power_factor_microvolt_per_K": {"300 K": 116, "600 K": 157, "900 K": 166}, "gap_of_these_bands_eV": 1.78}, "structure": {"cell": {"a": 4.011, "b": 18.036, "c": 12.73}, "sites": [["Sr", "4a", 0, 0.1182, 0], ["Sr", "4a", 0, 0.1286, 0.362], ["Sc", "4a", 0, 0.2091, 0.6562], ["Al", "4a", 0, 0.4389, 0.2502], ["Se", "4a", 0, 0.0487, 0.6433], ["Se", "4a", 0, 0.2924, 0.0167], ["Se", "4a", 0, 0.311, 0.3075], ["Se", "4a", 0, 0.3525, 0.6781], ["Se", "4a", 0, 0.5011, 0.4104]], "relaxed_in": "r²SCAN+rVV10", "starting_structure": "a calculated one from the Alexandria database"}, "ground_state": {"method": "r²SCAN+rVV10", "program": "dft", "energy_above_hull_meV_per_atom": 7, "magnetic_order": "none"}, "notes_on_the_results": {"notes": ["The bands have a gap of 1.78 eV, against a gap of 1.88 eV without spin–orbit coupling.", "The sums count the calculated bands' states within 1.2 eV of the band edges, with BoltzTraP2's limit on the Fermi function's argument (fd._FD_XMAX) set to 60. For the second set, our script finds the mean squared velocity at each energy in bins of 0.005 meV, on up to eight randomly shifted k-meshes.", "BoltzTraP2 interpolated the bands from 414 k-points that symmetry leaves distinct, and misses further points near the edges by about 1 meV. The crystal's lattice planes lie up to 12.7 Å apart, so each k-point near a band edge was put on a line of 16 across the zone, at right angles to those planes. As a check, the sums were repeated with lines of half as many, and with a Fourier series that is smoother from one line to the next, each time with other random shifts. That changes the given tables of Seebeck coefficients and conductivities by 3% or less, with a coefficient's size taken as at least 86 μV/K and at most 500.", "The undoped values hang on the gap, and the coefficient above all on the assumption that electrons and holes have the same relaxation time. At 900 K they hold only for a perfect crystal, since a real one's defects can outnumber so few carriers. At 300 and 600 K so few carriers cross the gap that they aren't given."]}, "run_times": {"this_property": ["r²SCAN single point, 2 runs (18 atoms): 20 s (20 k-points) and 54 s (80 k-points) on 4 vCPUs (AMD EPYC).", "r²SCAN single point with band energies (18 atoms, 20 k-points, bands at 48 k-points): 24 s on 16 vCPUs (AMD EPYC).", "r²SCAN single point with band energies, 2 runs (18 atoms, 20 k-points, bands at 8 k-points): 28 to 31 s each on 4 vCPUs (AMD EPYC).", "r²SCAN+SOC single point with band energies, 3 runs (18 atoms, 20 k-points): from 63 s (bands at 26 k-points) to 2.2 min (bands at 60 k-points) on 16 vCPUs (Intel Xeon), summing to 5.4 min.", "r²SCAN+SOC single point with band energies, 2 runs (18 atoms, 20 k-points): 3.2 min (bands at 153 k-points) and 4.2 min (bands at 154 k-points) on 16 vCPUs (Intel Xeon).", "BoltzTraP2, band interpolation and Boltzmann transport, 3 runs (18 atoms, 36 bands): from 16 s (217 irreducible k-points) to 28 s (414 irreducible k-points) on 4 vCPUs (AMD EPYC), summing to 66 s.", "Together these used 3.7 vCPU-hours."]}}